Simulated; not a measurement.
{"material": "amorphous SiO₂/largely crystalline HfO₂ with an oxide layer of 50% Rb and 50% Sr, at 10.9×10¹⁴ cations/cm²", "family": "thinner and thicker dipole layers between amorphous silica and largely crystalline hafnia", "design": {"dopant": "Rb", "codopant": "Sr", "share": 50, "cations": 12}, "added_cations_1e14_per_cm2": {"Rb": 5.44, "Sr": 5.44}, "method": "Learned potentials made this structure. NEP89 quenched the two films, and PET-MAD relaxed them, and then, with every mass set to 25 u, melted the middle of the stack at 5000 K, held it at 3200 K for 4.5 ps, cooled it to 1400 K in 9 ps and then to 100 K, and relaxed it. r²SCAN at 500 eV (PAW, Γ point, dipole correction) then relaxed it for up to 12 steps, towards 0.12 eV/Å. Atoms tagged 0 stayed where the potentials put them, and those tagged 2 moved as one body. The undoped stacks' and crystalline oxides' values were calculated beforehand in the DFT code, with the same PAW files. A threshold shift is the vacuum step of a blank, which is the same stack with a layer of HfO₂, less this stack's. The blank's layer has as many cations as this one. What HSE06 adds to the blank is taken from a blank with eight. No cell was tested for whether bonds still join the silica to the hafnia.", "check_against_measurements": "At this dose the method failed its check. With La, Al and Y, mean shifts from the blank were 0.37 V off, where predicting no shift gives 0.29, though the three came out in the measured order. From the stack with no layer, which wasn't the check's zero, they were 0.20 V off. The measured values were interpolated or scaled from other doses, and the other elements and quantities are unchecked at this one. No measured shift was compared for Rb. Measured with Sr alone, in other stacks: the most negative of five caps of unknown dose (Kirsch et al., Applied Physics Letters, 2008), whose shifts were 0.25 to 0.6 V in size (Sivasubramani et al., VLSI Symposium 2007).", "limits": "There is no silicon channel, gate metal or fixed charge, and the layer was put at the interface by hand. The potentials have no explicit long-range electrostatics. PET-MAD's energies favour large dipoles more than r²SCAN's do, so it probably exaggerates differences between layers. The slab's free faces can set its gap. The melt's height is fixed by an assumed volume for each oxide, which the added thickness mostly repeats.", "note": "This is one small glass. Its step scatters from glass to glass by 0.6 to 1.2 V, depending on the layer, so only the mean of many is a prediction. A state's shares are as the DFT code divides it among the atoms, and another division would give other shares.", "zero_of_the_shifts": "The blank only adds HfO₂ to HfO₂, which should shift nothing, yet its vacuum step lies 0.41 ± 0.05 V from that of the stack with no layer, for an unknown cause. So the zero of these shifts is unsure by about that much, and those from the blank were mostly more negative than the measured ones.", "threshold_shift_of_all_cells_V": {"mean": -2.36, "standard_error": 0.113, "cells": 120, "mean_from_the_stack_with_no_layer": -1.944}, "r2SCAN": {"vacuum_step_hafnia_less_silica_eV": 1.522, "slab_gap_eV": 2.44, "highest_filled_state_shares": {"O": 0.95, "Si": 0.0, "Hf": 0.04, "Sr": 0.01, "Rb": 0.0}, "lowest_empty_state_shares": {"O": 0.66, "Si": 0.32, "Hf": 0.0, "Sr": 0.0, "Rb": 0.02}, "threshold_shift_V": -2.665, "largest_force_left_eV_per_angstrom": 0.516, "dopants": {"Rb": {"effective_coordination_number": 6.48, "oxygen_bond_angstrom": 2.964, "share_of_its_oxygens_on_Si": 0.76, "share_of_its_oxygens_on_Hf": 0.27}, "Sr": {"effective_coordination_number": 5.18, "oxygen_bond_angstrom": 2.49, "share_of_its_oxygens_on_Si": 0.17, "share_of_its_oxygens_on_Hf": 0.86}}, "Si_O_Si_bridges": 46, "oxygens_on_one_Si": 5, "O_O_bonds": 0}, "structure_from_the_learned_potentials": {"cell_angstrom": [10.5, 10.5, 31.0], "elements": "O O O O O O Si O Si Si Si O O O O O Si Si Si O O O O O O Si Si Si O O O Si O O O O Si O O O O Si O O O O Si Si O O Si Si O O Si O O O O O Si Si Si Si O O O Si O O O Si O O Hf O O Hf O Hf O O O Hf O Hf O O O O Hf O Hf Hf Hf Hf O O O O O O Hf O O O Hf O Hf O O O O Hf O O Hf Hf O O O Hf O O Hf O Hf O O O Hf Hf O O O Hf Hf O O O O Hf O O O Sr O Rb Rb Sr O O Sr Rb Sr O Sr Rb Rb O O Rb O O Sr", "tags": "101110011011010001010010011000100001011110010000100011110011111001010101211122122221221112212111211211222111121122221212211221122111221221112221111111111111111111111", "positions_angstrom": [[7.919, 2.67, 9.913], [5.072, 6.774, 6.644], [5.204, 6.633, 10.186], [7.534, 4.546, 11.593], [1.111, 7.947, 12.128], [7.881, 7.636, 6.307], [1.552, 8.604, 6.65], [5.88, 8.953, 10.888], [4.618, 5.201, 9.767], [4.148, 9.952, 6.482], [8.361, 0.133, 11.857], [3.814, 4.752, 11.109], [2.979, 3.093, 6.552], [3.263, 2.657, 12.469], [3.766, 5.393, 8.374], [9.77, 1.144, 8.739], [4.413, 2.364, 6.783], [5.731, 9.403, 12.518], [8.202, 1.289, 9.143], [5.843, 4.179, 9.569], [1.189, 4.68, 8.133], [5.832, 3.13, 6.475], [1.351, 0.006, 12.714], [2.469, 7.542, 7.514], [9.342, 5.638, 5.586], [0.803, 6.393, 11.774], [4.382, 1.585, 11.809], [9.357, 4.074, 6.033], [6.7, 7.83, 8.499], [0.802, 9.751, 7.513], [1.128, 6.406, 10.15], [0.252, 5.694, 8.994], [4.373, 0.968, 5.935], [9.897, 6.681, 7.994], [2.63, 5.498, 6.051], [7.803, 6.995, 10.681], [3.447, 0.871, 8.936], [8.847, 1.524, 12.377], [0.774, 9.883, 10.146], [5.743, 2.466, 11.554], [9.76, 6.029, 12.158], [7.42, 2.819, 6.755], [1.883, 1.278, 8.753], [3.691, 4.758, 14.022], [0.444, 3.66, 5.945], [4.423, 2.023, 8.371], [1.805, 4.212, 6.677], [0.62, 0.262, 8.753], [7.172, 10.07, 12.824], [3.784, 10.035, 8.075], [9.432, 7.019, 6.454], [6.34, 7.835, 6.921], [4.728, 0.281, 12.695], [9.542, 4.994, 9.869], [6.453, 7.665, 10.09], [1.473, 3.647, 14.902], [8.34, 2.939, 5.347], [7.462, 1.465, 7.688], [2.106, 6.24, 15.69], [3.74, 0.846, 10.506], [3.147, 4.359, 12.553], [8.612, 5.648, 11.058], [2.534, 4.732, 15.402], [3.541, 6.37, 7.099], [8.438, 3.956, 7.431], [7.874, 0.135, 10.222], [2.795, 9.296, 5.777], [6.751, 3.422, 10.692], [5.598, 9.187, 6.357], [9.456, 9.413, 11.94], [0.24, 7.899, 5.91], [0.549, 9.525, 11.784], [7.846, 3.108, 23.635], [6.25, 2.907, 19.951], [7.576, 6.724, 21.432], [1.278, 7.991, 20.661], [7.845, 10.11, 23.636], [4.007, 1.355, 24.132], [8.272, 1.199, 17.32], [1.342, 6.604, 25.227], [7.889, 1.357, 25.592], [10.374, 6.606, 23.833], [10.373, 3.106, 23.835], [10.393, 4.443, 20.265], [2.636, 4.854, 25.603], [1.342, 3.104, 25.228], [1.044, 2.616, 20.477], [6.909, 4.188, 17.16], [8.962, 9.851, 19.812], [7.889, 4.856, 25.59], [6.596, 3.103, 25.222], [3.58, 0.084, 15.769], [9.259, 4.855, 24.12], [2.574, 3.363, 21.566], [7.654, 3.11, 21.526], [5.006, 1.378, 20.454], [0.196, 1.354, 25.648], [1.83, 5.213, 19.462], [0.268, 3.661, 18.173], [5.45, 1.353, 25.653], [9.222, 6.246, 20.002], [5.462, 1.362, 18.011], [1.342, 10.103, 25.228], [0.195, 4.856, 25.649], [2.596, 6.608, 23.646], [8.722, 3.108, 19.711], [2.209, 3.378, 18.342], [9.156, 4.535, 21.97], [7.216, 2.621, 18.184], [10.372, 10.104, 23.837], [3.653, 3.032, 19.799], [3.83, 4.93, 21.944], [5.12, 10.104, 23.84], [6.596, 6.603, 25.221], [2.637, 1.358, 25.604], [5.449, 8.353, 25.653], [3.9, 0.202, 17.67], [9.259, 1.355, 24.12], [8.994, 1.306, 21.98], [2.594, 3.109, 23.645], [7.847, 6.608, 23.635], [9.988, 8.077, 19.867], [6.673, 4.969, 21.469], [2.637, 8.357, 25.602], [4.009, 8.354, 24.13], [9.039, 8.336, 21.929], [2.573, 6.536, 21.413], [5.449, 4.854, 25.653], [7.888, 8.356, 25.59], [6.433, 1.366, 21.912], [5.002, 8.52, 20.285], [7.737, 10.161, 21.543], [0.195, 8.353, 25.65], [5.12, 3.104, 23.84], [3.707, 8.282, 21.967], [6.596, 10.103, 25.222], [9.26, 8.354, 24.12], [1.217, 4.95, 21.821], [3.633, 1.558, 21.986], [3.706, 10.325, 19.85], [5.121, 6.603, 23.838], [4.007, 4.854, 24.132], [2.594, 10.11, 23.646], [3.828, 6.908, 19.829], [4.722, 8.86, 17.951], [2.277, 7.201, 17.982], [6.602, 7.269, 19.65], [3.185, 8.39, 10.314], [0.407, 2.666, 11.301], [10.216, 1.263, 18.791], [0.042, 8.124, 18.018], [5.257, 8.199, 13.376], [5.327, 5.081, 19.452], [9.709, 5.374, 16.437], [1.915, 10.231, 21.47], [3.273, 4.216, 16.793], [2.025, 1.368, 14.684], [2.805, 8.448, 14.352], [7.194, 1.868, 14.64], [6.289, 10.237, 20.034], [2.143, 1.406, 17.832], [5.642, 6.282, 15.511], [6.436, 8.42, 21.843], [1.71, 5.183, 12.393], [7.248, 9.556, 17.99]]}, "structure_after_r2SCAN": {"cell_angstrom": [10.5, 10.5, 31.0], "elements": "O O O O O O Si O Si Si Si O O O O O Si Si Si O O O O O O Si Si Si O O O Si O O O O Si O O O O Si O O O O Si Si O O Si Si O O Si O O O O O Si Si Si Si O O O Si O O O Si O O Hf O O Hf O Hf O O O Hf O Hf O O O O Hf O Hf Hf Hf Hf O O O O O O Hf O O O Hf O Hf O O O O Hf O O Hf Hf O O O Hf O O Hf O Hf O O O Hf Hf O O O Hf Hf O O O O Hf O O O Sr O Rb Rb Sr O O Sr Rb Sr O Sr Rb Rb O O Rb O O Sr", "tags": "101110011011010001010010011000100001011110010000100011110011111001010101211122122221221112212111211211222111121122221212211221122111221221112221111111111111111111111", "positions_angstrom": [[7.972, 2.703, 9.848], [5.072, 6.774, 6.644], [5.203, 6.556, 10.22], [7.604, 4.51, 11.598], [1.115, 8.073, 12.109], [7.881, 7.636, 6.307], [1.552, 8.604, 6.65], [5.953, 8.895, 10.852], [4.594, 5.12, 9.782], [4.148, 9.952, 6.482], [8.335, 0.171, 11.857], [3.688, 4.506, 10.948], [2.979, 3.093, 6.552], [3.403, 2.536, 12.4], [3.766, 5.393, 8.374], [9.77, 1.144, 8.739], [4.413, 2.364, 6.783], [5.795, 9.335, 12.48], [8.202, 1.289, 9.143], [5.896, 4.179, 9.559], [1.189, 4.68, 8.133], [5.832, 3.13, 6.475], [1.395, 0.127, 12.715], [2.469, 7.542, 7.514], [9.342, 5.638, 5.586], [0.858, 6.524, 11.717], [4.468, 1.51, 11.743], [9.357, 4.074, 6.033], [6.7, 7.83, 8.499], [0.802, 9.751, 7.513], [1.072, 6.551, 10.072], [0.252, 5.694, 8.994], [4.373, 0.968, 5.935], [9.897, 6.681, 7.994], [2.63, 5.498, 6.051], [7.837, 6.926, 10.628], [3.447, 0.871, 8.936], [8.708, 1.609, 12.328], [0.818, 9.911, 10.138], [5.837, 2.37, 11.461], [9.831, 6.058, 12.12], [7.42, 2.819, 6.755], [1.883, 1.278, 8.753], [4.205, 4.853, 13.662], [0.444, 3.66, 5.945], [4.423, 2.023, 8.371], [1.805, 4.212, 6.677], [0.62, 0.262, 8.753], [7.235, 9.973, 12.836], [3.784, 10.035, 8.075], [9.432, 7.019, 6.454], [6.34, 7.835, 6.921], [4.827, 0.186, 12.572], [9.592, 4.946, 9.867], [6.459, 7.578, 10.086], [2.074, 3.844, 13.956], [8.34, 2.939, 5.347], [7.462, 1.465, 7.688], [2.683, 6.104, 15.534], [3.784, 0.758, 10.467], [3.125, 4.27, 12.564], [8.671, 5.615, 11.056], [3.121, 4.698, 14.971], [3.541, 6.37, 7.099], [8.438, 3.956, 7.431], [7.843, 0.148, 10.212], [2.795, 9.296, 5.777], [6.806, 3.406, 10.676], [5.598, 9.187, 6.357], [9.507, 9.537, 11.916], [0.24, 7.899, 5.91], [0.597, 9.639, 11.789], [8.519, 3.008, 23.122], [6.888, 2.786, 19.466], [8.233, 6.599, 20.945], [1.915, 7.87, 20.09], [8.518, 10.01, 23.122], [4.68, 1.255, 23.619], [8.9, 1.139, 16.859], [2.015, 6.504, 24.714], [8.562, 1.257, 25.079], [11.047, 6.506, 23.32], [11.046, 3.006, 23.322], [11.006, 4.383, 19.776], [3.309, 4.754, 25.09], [2.015, 3.004, 24.715], [1.697, 2.572, 19.902], [7.423, 4.141, 16.731], [9.542, 9.75, 19.305], [8.562, 4.756, 25.077], [7.269, 3.003, 24.709], [4.159, 0.224, 15.295], [9.932, 4.755, 23.606], [3.223, 3.26, 21.074], [8.294, 2.997, 21.039], [5.639, 1.262, 19.96], [0.869, 1.254, 25.135], [2.438, 5.096, 18.88], [0.837, 3.521, 17.556], [6.122, 1.253, 25.14], [9.862, 6.152, 19.428], [6.116, 1.252, 17.489], [2.015, 10.003, 24.715], [0.868, 4.756, 25.136], [3.268, 6.508, 23.133], [9.351, 3.064, 19.208], [2.729, 3.217, 17.921], [9.799, 4.474, 21.447], [7.862, 2.573, 17.712], [11.045, 10.004, 23.323], [4.285, 2.896, 19.292], [4.47, 4.823, 21.395], [5.793, 10.004, 23.327], [7.269, 6.503, 24.708], [3.31, 1.258, 25.091], [6.122, 8.253, 25.14], [4.521, 0.117, 17.191], [9.932, 1.255, 23.607], [9.645, 1.212, 21.424], [3.267, 3.009, 23.132], [8.52, 6.508, 23.122], [10.588, 8.003, 19.373], [7.317, 4.859, 20.988], [3.31, 8.257, 25.088], [4.681, 8.254, 23.617], [9.702, 8.22, 21.392], [3.219, 6.451, 20.946], [6.122, 4.754, 25.14], [8.561, 8.256, 25.076], [7.068, 1.248, 21.41], [5.672, 8.398, 19.831], [8.365, 10.065, 21.047], [0.868, 8.253, 25.137], [5.793, 3.004, 23.327], [4.345, 8.198, 21.46], [7.269, 10.003, 24.709], [9.933, 8.254, 23.606], [1.866, 4.864, 21.286], [4.266, 1.44, 21.469], [4.344, 10.191, 19.334], [5.794, 6.503, 23.325], [4.68, 4.754, 23.618], [3.267, 10.01, 23.132], [4.462, 6.814, 19.351], [5.287, 8.765, 17.307], [2.871, 7.251, 17.648], [7.227, 7.135, 19.156], [3.256, 8.386, 10.396], [0.4, 2.714, 11.563], [10.782, 1.152, 18.394], [0.589, 8.116, 17.499], [5.282, 8.113, 13.287], [5.913, 4.955, 19.053], [10.058, 5.585, 16.38], [2.576, 10.108, 20.973], [3.656, 3.671, 16.116], [2.335, 1.473, 14.771], [2.876, 8.512, 14.291], [6.687, 1.987, 14.525], [6.906, 10.109, 19.531], [2.645, 1.204, 17.378], [6.035, 6.452, 15.327], [7.085, 8.294, 21.359], [1.938, 5.508, 12.269], [7.858, 9.53, 17.45]]}, "run_times": ["melt and quench of 2 cells with the learned potential PET-MAD, 64 runs (165 atoms): 2,137 to 5,387 s each on 4 vCPUs (AMD EPYC, Intel Xeon).", "r²SCAN relaxation, 121 runs (165 atoms): 129 to 1,321 s each on 16 vCPUs (AMD EPYC, Intel Xeon).", "HSE06 single point, 4 runs (165 atoms): 450 to 978 s each on 16 vCPUs (AMD EPYC, Intel Xeon)."]}